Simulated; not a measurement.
{"formula": "BAs", "space_group": "F-43m", "property": "the optical frequencies, with the atoms that move in each", "method": {"name": "lattice dynamics at Γ, starting from the crystal as relaxed in LAK", "program": "VASP 6.6.1", "run_in": "LAK", "as_run": ["VASP calculated the vibrations at Γ from displacements in LAK, for the relaxed crystal."], "in_general": "The harmonic frequencies at the zone centre of the primitive cell are calculated in the ground state's own method and magnetic order, for a metal or an insulator. They leave out the longitudinal shift, anharmonicity and the rest of the zone, so they can't show that a crystal is stable. Against 15 or more crystals' measurements, r²SCAN's and HSE06's highest frequency was typically 2 or 3% off, more if soft. Our DFT code gives the force constants, or VASP the forces on displaced atoms, from which our own scripts take them. The scripts impose the crystal's symmetry and the acoustic sum rule, and find the modes."}, "notes": ["VASP calculated the vibrations at Γ from displacements in LAK, for the relaxed crystal."], "structure": {"cell": {"a": 4.826}, "sites": [["B", "4a", 0, 0, 0], ["As", "4c", 0.25, 0.25, 0.25]], "relaxed_in": "LAK", "starting_structure": "a measured one from the Crystallography Open Database"}, "values": {"lowest_optical_vibration_at_Γ_in_cm⁻¹": 701, "highest_vibration_at_Γ_without_the_longitudinal_shift_in_cm⁻¹": 701}, "notes_on_the_results": {"notes": ["Optical vibrations at Γ in cm⁻¹: 701 (×3). Its kinetic energy is 87% B and 13% As. In a polar crystal these are the transverse frequencies.", "Each element's frequency in cm⁻¹, if one of its atoms moved in every primitive cell, all in step, with the other atoms held, as a root mean square over sites and directions: B 656 and As 249. That leaves out the forces between an atom and its own copies, the nearest 3.4 Å away, so an atom that moved alone could be far faster. The root mean square of all the frequencies at Γ, with the three acoustic ones as zero, is 496 cm⁻¹."]}, "run_times": {"this_calculation": ["VASP, LAK forces in one displaced cell for Γ phonons, 4 runs (2 atoms, 7×7×7 k-mesh): 14 to 19 s each on 16 vCPUs, summing to 68 s."]}}